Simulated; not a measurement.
{"formula": "Cu2ZnGeSe4", "space_group": "I-4", "property": "the band gap in LAK, TASK, mTASK or HLE17, semilocal stand-ins for a hybrid", "method": {"name": "a meta-GGA made for gaps, starting from the crystal as relaxed in r²SCAN", "program": "VASP 6.6.1", "settings": {"functional": "HLE17"}, "run_in": "HLE17", "in_general": "Each meta-GGA is self-consistent on the ground state's structure and magnetic order, without spin–orbit coupling. Against measured gaps, our mean signed errors for s–p semiconductors and for insulators over 4.5 eV were: TASK +0.1 and −0.5 eV, mTASK +0.4 and +0.5, LAK −0.2 and −2.4, HLE17 −0.3 and −1.7, and r²SCAN −0.6 and −2.5. All were low for oxides with empty d shells, and TASK averaged −0.7 in oxides and fluorides. VASP gives the levels, and our own scripts find the band edges. Any check in GPAW calls Libxc through a wrapper of our own for LAK and HLE17, and makes some of its PAW files afresh.", "caveats": ["HLE17's authors scaled its exchange and correlation empirically, partly to match semiconductors' measured band gaps, and this crystal may have been among those used."]}, "structure": {"cell": {"a": 5.599, "c": 11.109}, "sites": [["Cu", "2a", 0, 0, 0], ["Cu", "2c", 0, 0.5, 0.25], ["Zn", "2b", 0, 0, 0.5], ["Ge", "2d", 0, 0.5, 0.75], ["Se", "8g", 0.2462, 0.2452, 0.1256]], "relaxed_in": "r²SCAN", "starting_structure": "a calculated one from the Open Quantum Materials Database"}, "values": {"band_gap_in_HLE17_in_eV": 0.44, "excess_of_the_least_direct_gap_over_the_band_gap_in_HLE17_in_eV": 0}, "notes_on_the_results": {"notes": ["Band gap in HLE17, by VASP, on the structure that r²SCAN gave: 0.44 eV, direct, at Γ.", "Band gap in r²SCAN itself, by our DFT code in the ground state: 0.31 eV, direct, at Γ."]}, "run_times": {"this_calculation": ["VASP, HLE17 ground state and band-edge search (8 atoms, 128 k-points): 4.8 min on 16 vCPUs (Intel Xeon)."]}}